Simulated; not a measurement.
{"formula": "AlP", "space_group": "F-43m", "property": "a dopant's or impurity's charge states, levels and formation energy", "of": {"defect": "Pt on Al's site"}, "series": ["Guests on Al's site in AlP (F-43m)", "Pt on Al's site in different crystals"], "results": {"r²SCAN": {"method": {"name": "r²SCAN supercell at one k-point, searched from several starting structures in PBEsol, corrected for its size, and set against HSE06's band edges, with the energies of the states that are stable or nearly so from a larger supercell of 128 atoms", "program": "VASP 6.6.1 for the supercells and the alignment of the band edges, and our DFT code for the host's permittivities, gap in HSE06 and competing phases, with our own scripts for the search, the relaxations and the size correction", "known_error": "As it's run here, against 33 measured levels of 4d and 5d metals on a site (21 in Si or Ge), this method was 0.18 eV off on average, or 14% of the gap (35% at worst), and mostly too high, where guessing mid-gap is 26% off. Any that it didn't find in the gap (5) count as at its edge. That passed our mark. The tests of the method as it's run here weren't blind: the calculation, and our rules for which values count, were refined after results on those cases had been seen, though nothing was fitted to them. Formation energies were checked only for 8 interstitial 3d metals in Si, and were 0.43 eV (16%) from measured ones on average, and mostly too low.", "formation_energies": "They are VASP's, all shifted by under 0.01 eV, which is our DFT code's difference from it on single points at a charge of 0, each with its own elements. That is because VASP's PAW files here are lighter."}, "values": {"host_band_gap_in_HSE06_eV": 2.28, "stable_charges": [2, 1, 0, -1, -2], "transition_levels": [{"charges": "+2/+1", "above_valence_band_eV": 0.2, "below_conduction_band_eV": 2.08}, {"charges": "+1/0", "above_valence_band_eV": 0.87, "below_conduction_band_eV": 1.42}, {"charges": "0/-1", "above_valence_band_eV": 1.31, "below_conduction_band_eV": 0.97}, {"charges": "-1/-2", "above_valence_band_eV": 2.21, "below_conduction_band_eV": 0.07}], "formation_energy_with_fermi_level_at_valence_band_top_eV": {"+3": 2.38, "+2": 1.91, "+1": 2.12, "0": 2.98, "-1": 4.29, "-2": 6.51, "-3": 9.49}, "formation_energy_with_fermi_level_in_mid_gap_eV": 2.98, "growth_for_these_energies": {"favours_the_defect": "most", "chemical_potentials_from_elements_at_0_K_eV": {"Pt": -1.29, "Al": -0.95}, "in_equilibrium_with": ["solid PtP₂ from the Materials Project", "solid Pt₂Al₃ from the Materials Project"]}, "unpaired_electrons": {"+2": 1, "+1": null, "0": null, "-1": null, "-2": 1}, "capture_of_a_carrier": {"charge_before": -1, "captures": "hole", "zero_phonon_line_eV": 1.31, "relaxation_energy_eV": 0.16, "mean_phonon_energy_meV": 44, "huang_rhys_factor": 3.7, "classical_barrier_to_nonradiative_capture_eV": 2.01, "emission_peak_if_radiative_eV": 1.15, "emission_width_at_300_K_eV": 0.24}}, "bader_charges": {"method": "Bader's partition of r²SCAN's density in our DFT code, on VASP's structures and spins, in units of e. They are usually much smaller than formal charges.", "by_the_cell's_charge": {"+2": {"guest": -0.22, "atom_that_it_replaces": 2.21, "nearest_neighbours": [{"element": "P", "count": 4, "mean_charge": -1.33, "in_the_perfect_crystal": -2.21}]}, "+1": {"guest": -0.24, "atom_that_it_replaces": 2.21, "nearest_neighbours": [{"element": "P", "count": 4, "mean_charge": -1.46, "in_the_perfect_crystal": -2.21}]}, "0": {"guest": -0.28, "atom_that_it_replaces": 2.21, "nearest_neighbours": [{"element": "P", "count": 4, "mean_charge": -1.59, "in_the_perfect_crystal": -2.21}]}, "−1": {"guest": -0.3, "atom_that_it_replaces": 2.21, "nearest_neighbours": [{"element": "P", "count": 4, "mean_charge": -1.73, "in_the_perfect_crystal": -2.21}]}, "−2": {"guest": -0.42, "atom_that_it_replaces": 2.21, "nearest_neighbours": [{"element": "P", "count": 4, "mean_charge": -1.84, "in_the_perfect_crystal": -2.21}]}}}, "second_code": {"method": "Our DFT code repeated the stable states in r²SCAN as single points on VASP's structures and spins, with its own PAW files and its own energies of the elements. It then searched each for a lower electronic state, with the spin free and the atoms held. The structures, the band edges, any change in a larger supercell and any hydrogen-like estimate are taken from the first calculation, so those aren't checked.", "levels_above_valence_band": {"(+2/+1)": {"VASP_eV": 0.2, "dft_eV": 0.2, "difference_as_percent_of_the_gap": 0.0}, "(+1/0)": {"VASP_eV": 0.87, "dft_eV": 0.87, "difference_as_percent_of_the_gap": 0.1}, "(0/−1)": {"VASP_eV": 1.31, "dft_eV": 1.31, "difference_as_percent_of_the_gap": -0.2}, "(−1/−2)": {"VASP_eV": 2.21, "dft_eV": 2.21, "difference_as_percent_of_the_gap": -0.4}}, "formation_energy_from_the_elements_in_mid_gap": {"VASP_eV": 2.64, "dft_eV": 2.64, "difference_as_percent": 0.0}, "search_by_charge": {"+2": "It found no state more than 0.05 eV lower.", "+1": "It found no state more than 0.05 eV lower.", "0": "It found no state more than 0.05 eV lower.", "−1": "It found no state more than 0.05 eV lower.", "−2": "It found no state more than 0.05 eV lower."}}, "g0w0": {"method": "Our DFT code ran G₀W₀ from r²SCAN, without spin–orbit coupling, on the host's own cell, with a k-mesh of 4×4×4, and on the defect's closed shells, with the supercell's 54 sites and one k-point. A closed shell's quasiparticle gives the level with the atoms held, and our own code corrects that for the cell's size, taking its charge as a point. VASP's energy of the relaxation that follows is added where an electron leaves, and subtracted where one arrives. A level that takes several electrons at once is the mean of its steps. These levels weren't converged in the cell's size or checked against measurements, and a d or f level can depend strongly on the functional from which G₀W₀ starts.", "host's_gap_eV": 2.67, "levels": {"(+2/+1)": {"r²SCAN's_level_as_percent_of_HSE06's_gap": 9, "G₀W₀'s_level_above_its_valence_band_eV": 0.35, "as_percent_of_its_gap": 13, "steps": [{"from_charge": 1, "to_charge": 2, "G₀W₀'s_level_with_the_atoms_held_eV": -0.02, "r²SCAN's_relaxation_energy_eV": 0.23, "change_in_a_larger_supercell_eV": 0.14}]}, "(+1/0)": {"r²SCAN's_level_as_percent_of_HSE06's_gap": 38, "G₀W₀'s_level_above_its_valence_band_eV": 0.88, "as_percent_of_its_gap": 33, "steps": [{"from_charge": 1, "to_charge": 0, "G₀W₀'s_level_with_the_atoms_held_eV": 1.1, "r²SCAN's_relaxation_energy_eV": 0.18, "change_in_a_larger_supercell_eV": -0.03}]}}}}, "HSE06": {"method": {"name": "HSE06 supercell at one k-point, with the atoms relaxed from where r²SCAN left them after a search in PBEsol, and corrected for its size, with r²SCAN's changes of energy in a larger supercell of 128 atoms", "program": "Our DFT code, after the semilocal runs in VASP 6.6.1, with our own scripts for the search, the relaxations and the size correction", "known_error": "As it's run here, against 33 measured levels of 4d and 5d metals on a site (21 in Si or Ge), this method was 0.12 eV off on average, or 10% of the gap (32% at worst), and mostly too high, where guessing mid-gap is 26% off. Any that it didn't find in the gap (6) count as at its edge. That passed our mark. The tests of the method as it's run here weren't blind: the calculation, and our rules for which values count, were refined after results on those cases had been seen, though nothing was fitted to them."}, "values": {"host_band_gap_eV": 2.28, "stable_charges": [1, 0, -1, -2], "transition_levels": [{"charges": "+1/0", "above_valence_band_eV": 0.75, "below_conduction_band_eV": 1.53}, {"charges": "0/-1", "above_valence_band_eV": 1.2, "below_conduction_band_eV": 1.08}, {"charges": "-1/-2", "above_valence_band_eV": 2.13, "below_conduction_band_eV": 0.16}], "capture_of_a_carrier": {"charge_before": -1, "captures": "hole", "zero_phonon_line_eV": 1.2, "relaxation_energy_eV": 0.2, "mean_phonon_energy_meV": 44, "huang_rhys_factor": 4.6, "classical_barrier_to_nonradiative_capture_eV": 1.23, "emission_peak_if_radiative_eV": 1.0, "emission_width_at_300_K_eV": 0.27}}}, "DD-RSH-CAM": {"method": {"name": "DD-RSH-CAM supercell at one k-point, with the atoms relaxed from where r²SCAN left them after a search in PBEsol, and corrected for its size, with r²SCAN's changes of energy in a larger supercell of 128 atoms", "program": "Our DFT code, after the semilocal runs in VASP 6.6.1, with our own scripts for the search, the relaxations and the size correction", "known_error": "As it's run here, against 31 measured levels of 4d and 5d metals on a site (21 in Si or Ge), this method was 0.17 eV off on average, or 13% of the gap (32% at worst), and mostly too high, where guessing mid-gap is 25% off. Any that it didn't find in the gap (6) count as at its edge. That passed our mark. It gave no value for 2 more. The tests of the method as it's run here weren't blind: the calculation, and our rules for which values count, were refined after results on those cases had been seen, though nothing was fitted to them."}, "values": {"host_band_gap_eV": 2.49, "stable_charges": [2, 1, 0, -1, -2], "transition_levels": [{"charges": "+2/+1", "above_valence_band_eV": 0.1, "below_conduction_band_eV": 2.39}, {"charges": "+1/0", "above_valence_band_eV": 0.86, "below_conduction_band_eV": 1.62}, {"charges": "0/-1", "above_valence_band_eV": 1.29, "below_conduction_band_eV": 1.2}, {"charges": "-1/-2", "above_valence_band_eV": 2.26, "below_conduction_band_eV": 0.23}], "capture_of_a_carrier": {"charge_before": -1, "captures": "hole", "zero_phonon_line_eV": 1.29, "relaxation_energy_eV": 0.21, "mean_phonon_energy_meV": 45, "huang_rhys_factor": 4.7, "classical_barrier_to_nonradiative_capture_eV": 1.36, "emission_peak_if_radiative_eV": 1.08, "emission_width_at_300_K_eV": 0.28}}}}, "agreement": "The functionals r²SCAN, HSE06 and DD-RSH-CAM agree that this defect can turn positive (a donor level) or negative (an acceptor level), but not on its charges: in r²SCAN and DD-RSH-CAM it is stable at a charge of +2, +1, 0, −1 and −2; in HSE06 at +1, 0, −1 and −2. A level counts here however deep it is, and needn't dope the crystal. Of the levels that can be compared, (−1/−2) differs most: r²SCAN, HSE06 and DD-RSH-CAM put it 97%, 93% and 91% of the way up their gaps, and differ by 6% of the gap. These results aren't independent: the hybrids start from r²SCAN's structures and spins, or from each other's, and try no other charge, and r²SCAN takes HSE06's band edges.", "formation_energy_from_the_elements_in_mid_gap": {"about": "The guest comes from its element at 0 K, and any atom that it replaces returns to its own, so no compound limits their chemical potentials. The Fermi level is in the middle of HSE06's gap, and each method has its own lowest charge there. The elements have r²SCAN's structures and magnetic orders in each method, but for weak moments and moves worth under 0.05 eV, and any change that r²SCAN found in a larger supercell is added in each. Unless it's noted otherwise, the r²SCAN and rev-vdW-DF2 values are VASP's, shifted by our DFT code's difference from it on single points in r²SCAN. The HSE06 value comes from the same code and supercells as its levels, with no dispersion forces. The rev-vdW-DF2 value comes from single points in VASP on r²SCAN's structures and spins, at each charge within 0.5 eV of the lowest in r²SCAN. HSE06's and rev-vdW-DF2's formation energies haven't been checked against measurements. HSE06's value rests on elemental Pt, and a hybrid is poorly suited to a metal with partly filled d bands.", "r²SCAN": {"program": "VASP, shifted towards our DFT code", "charge": 0, "energy_eV": 2.64}, "HSE06": {"program": "our DFT code", "charge": 0, "energy_eV": 2.6, "by_charge_with_fermi_level_at_valence_band_top_eV": {"+1": 1.84, "0": 2.6, "−1": 3.8, "−2": 5.93}}, "rev-vdW-DF2": {"program": "VASP, shifted towards our DFT code", "charge": 0, "energy_eV": 2.56}, "agreement": {"on_the_sign": "they agree", "spread_eV": 0.08, "spread_as_percent_of_the_mean_size": 3}}, "explaining_quantities": {"about": "These are for the first supercell, and the charges that came out stable, except those whose energy is only an estimate. Each functional relaxes from the last one's structure, and stops once it's predicted to gain under 8 meV more (16 in r²SCAN, after its first step), so distances may be a few hundredths of an Å off its own minimum, or still the last one's. One k-point can split bonds that should be equal, by as much as 6% for a soft centre in a narrow gap, and so a splitting of that size doesn't show a real distortion. A guest's move off its site may be false too. Orbitals are Kohn–Sham ones at the supercell's one k-point, which misses the band edges, and count from that functional's own valence-band top with no correction for the cell's charge, so they aren't transition levels. The nearest atoms needn't all be bonded.", "host_band_edges_on_r²SCAN's_structure_with_the_mean_potentials_aligned": {"r²SCAN": {"valence_band_top_eV": 0.0, "conduction_band_bottom_eV": 1.93}, "HSE06": {"valence_band_top_eV": -0.3, "conduction_band_bottom_eV": 1.98}}, "host_static_permittivity_in_r²SCAN_principal_values": [9.5, 9.5, 9.5], "r²SCAN": {"moments_and_shares": "within VASP's atomic spheres", "nearest_atoms_of_the_replaced_atom_Å": {"P": [2.37, 2.37, 2.37, 2.37]}, "by_charge": {"+2": {"nearest_atoms_Å": {"P": [2.33, 2.34, 2.34, 2.34]}, "guest_off_its_site_Å": 0.02, "largest_move_of_a_host_atom_Å": 0.09, "the_cell's_moment_μB": 1, "moment_on_the_guest_μB": 0.27, "highest_filled_orbital": {"eV": -0.12, "percent_on_the_guest": 38}, "lowest_empty_orbital": {"eV": 0.38, "percent_on_the_guest": 48}}, "+1": {"is_settled": false, "nearest_atoms_Å": {"P": [2.32, 2.33, 2.36, 2.36]}, "guest_off_its_site_Å": 0.18, "largest_move_of_a_host_atom_Å": 0.2, "the_cell's_moment_μB": 0, "highest_filled_orbital": {"eV": 0.12, "percent_on_the_guest": 46}, "lowest_empty_orbital": {"eV": 0.81, "percent_on_the_guest": 43}}, "0": {"is_settled": false, "nearest_atoms_Å": {"P": [2.35, 2.35, 2.35, 2.36]}, "guest_off_its_site_Å": 0.14, "largest_move_of_a_host_atom_Å": 0.12, "the_cell's_moment_μB": 1, "moment_on_the_guest_μB": 0.32, "highest_filled_orbital": {"eV": 0.69, "percent_on_the_guest": 47}, "lowest_empty_orbital": {"eV": 0.98, "percent_on_the_guest": 46}}, "-1": {"is_settled": false, "nearest_atoms_Å": {"P": [2.34, 2.35, 2.4, 2.4]}, "guest_off_its_site_Å": 0.17, "largest_move_of_a_host_atom_Å": 0.12, "the_cell's_moment_μB": 2, "moment_on_the_guest_μB": 0.64, "highest_filled_orbital": {"eV": 0.92, "percent_on_the_guest": 45}, "lowest_empty_orbital": {"eV": 1.53, "percent_on_the_guest": 56}}, "-2": {"nearest_atoms_Å": {"P": [2.35, 2.36, 2.36, 2.36]}, "guest_off_its_site_Å": 0.08, "largest_move_of_a_host_atom_Å": 0.09, "the_cell's_moment_μB": 1, "moment_on_the_guest_μB": 0.34, "highest_filled_orbital": {"eV": 1.44, "percent_on_the_guest": 58}, "lowest_empty_orbital": {"eV": 1.91, "percent_on_the_guest": 57}}}}, "HSE06": {"moments_and_shares": "Hirshfeld's and Voronoi's, in our DFT code", "nearest_atoms_of_the_replaced_atom_Å": {"P": [2.37, 2.37, 2.37, 2.37]}, "by_charge": {"+1": {"nearest_atoms_Å": {"P": [2.31, 2.32, 2.35, 2.35]}, "guest_off_its_site_Å": 0.21, "largest_move_of_a_host_atom_Å": 0.24, "the_cell's_moment_μB": 0, "highest_filled_orbital": {"eV": -0.08, "percent_on_the_guest": 20}, "lowest_empty_orbital": {"eV": 1.23, "percent_on_the_guest": 26}}, "0": {"nearest_atoms_Å": {"P": [2.33, 2.34, 2.35, 2.35]}, "guest_off_its_site_Å": 0.16, "largest_move_of_a_host_atom_Å": 0.16, "the_cell's_moment_μB": 1, "moment_on_the_guest_μB": 0.36, "highest_filled_orbital": {"eV": 0.59, "percent_on_the_guest": 25}, "lowest_empty_orbital": {"eV": 1.42, "percent_on_the_guest": 28}}, "-1": {"nearest_atoms_Å": {"P": [2.33, 2.34, 2.38, 2.38]}, "guest_off_its_site_Å": 0.19, "largest_move_of_a_host_atom_Å": 0.13, "the_cell's_moment_μB": 2, "moment_on_the_guest_μB": 0.75, "highest_filled_orbital": {"eV": 0.84, "percent_on_the_guest": 25}, "lowest_empty_orbital": {"eV": 1.98, "percent_on_the_guest": 32}}, "-2": {"nearest_atoms_Å": {"P": [2.35, 2.34, 2.35, 2.35]}, "guest_off_its_site_Å": 0.09, "largest_move_of_a_host_atom_Å": 0.11, "the_cell's_moment_μB": 1, "moment_on_the_guest_μB": 0.4, "highest_filled_orbital": {"eV": 1.33, "percent_on_the_guest": 32}, "lowest_empty_orbital": {"eV": 2.4, "percent_on_the_guest": 33}}}}, "DD-RSH-CAM": {"moments_and_shares": "Hirshfeld's and Voronoi's, in our DFT code", "nearest_atoms_of_the_replaced_atom_Å": {"P": [2.37, 2.37, 2.37, 2.37]}, "by_charge": {"+2": {"nearest_atoms_Å": {"P": [2.32, 2.33, 2.33, 2.33]}, "guest_off_its_site_Å": 0.04, "largest_move_of_a_host_atom_Å": 0.11, "the_cell's_moment_μB": 1, "moment_on_the_guest_μB": 0.3, "highest_filled_orbital": {"eV": -0.26, "percent_on_the_guest": 15}, "lowest_empty_orbital": {"eV": 0.98, "percent_on_the_guest": 26}}, "+1": {"nearest_atoms_Å": {"P": [2.31, 2.33, 2.34, 2.34]}, "guest_off_its_site_Å": 0.22, "largest_move_of_a_host_atom_Å": 0.25, "the_cell's_moment_μB": 0, "highest_filled_orbital": {"eV": -0.13, "percent_on_the_guest": 17}, "lowest_empty_orbital": {"eV": 1.49, "percent_on_the_guest": 25}}, "0": {"nearest_atoms_Å": {"P": [2.33, 2.34, 2.35, 2.36]}, "guest_off_its_site_Å": 0.16, "largest_move_of_a_host_atom_Å": 0.16, "the_cell's_moment_μB": 1, "moment_on_the_guest_μB": 0.38, "highest_filled_orbital": {"eV": 0.56, "percent_on_the_guest": 23}, "lowest_empty_orbital": {"eV": 1.66, "percent_on_the_guest": 27}}, "-1": {"nearest_atoms_Å": {"P": [2.34, 2.34, 2.38, 2.38]}, "guest_off_its_site_Å": 0.19, "largest_move_of_a_host_atom_Å": 0.13, "the_cell's_moment_μB": 2, "moment_on_the_guest_μB": 0.78, "highest_filled_orbital": {"eV": 0.77, "percent_on_the_guest": 22}, "lowest_empty_orbital": {"eV": 2.26, "percent_on_the_guest": 32}}, "-2": {"nearest_atoms_Å": {"P": [2.35, 2.35, 2.35, 2.35]}, "guest_off_its_site_Å": 0.09, "largest_move_of_a_host_atom_Å": 0.11, "the_cell's_moment_μB": 1, "moment_on_the_guest_μB": 0.43, "highest_filled_orbital": {"eV": 1.31, "percent_on_the_guest": 30}, "lowest_empty_orbital": {"eV": 2.71, "percent_on_the_guest": 32}}}}}, "structure": {"host": {"relaxed_in": "r²SCAN", "relaxed_by": "our DFT code", "cell": {"a": 5.478}, "sites": [["Al", "4a", 0, 0, 0], ["P", "4c", 0.25, 0.25, 0.25]], "starting_structure": "a measured one from the Crystallography Open Database"}, "defect_in_r²SCAN": {"supercell_vectors_Å": [[-8.218, 0.0, 8.218], [0.0, 8.218, 8.218], [-8.218, 8.218, 0.0]], "the_16_nearest_atoms_from_the_guest_by_charge_Å": {"+2": [["P", 1.39, 1.26, 1.39], ["P", -1.39, 1.27, -1.39], ["P", 1.35, -1.35, -1.35], ["P", -1.35, -1.36, 1.35], ["Al", 2.76, 2.71, -0.04], ["Al", -0.04, 2.71, 2.76], ["Al", -2.76, 2.71, 0.03], ["Al", 0.03, 2.71, -2.77], ["Al", -2.76, -2.76, -0.06], ["Al", -2.77, 0.06, 2.76], ["Al", -0.05, -2.76, -2.77], ["Al", 2.76, 0.06, -2.77], ["Al", 2.77, -2.76, 0.05], ["Al", 0.05, -2.76, 2.77], ["Al", -2.79, -0.07, -2.79], ["Al", 2.79, -0.08, 2.79]], "+1, not settled": [["P", 1.46, 1.04, 1.47], ["P", -1.46, 1.07, -1.47], ["P", 1.31, -1.46, -1.31], ["P", -1.3, -1.46, 1.32], ["Al", 2.76, 2.52, 0.01], ["Al", -2.76, 2.53, -0.02], ["Al", 0.01, 2.52, 2.76], ["Al", -0.02, 2.53, -2.77], ["Al", -2.74, -0.1, 2.74], ["Al", 2.74, -0.1, -2.75], ["Al", -2.74, -2.87, -0.04], ["Al", 2.74, -2.88, 0.04], ["Al", -0.04, -2.87, -2.74], ["Al", 0.04, -2.88, 2.75], ["Al", -2.82, -0.23, -2.83], ["Al", 2.83, -0.24, 2.83]], "0, not settled": [["P", 1.43, 1.17, 1.46], ["P", -1.24, -1.48, 1.34], ["P", -1.41, 1.21, -1.45], ["P", 1.3, -1.49, -1.29], ["Al", -2.71, 2.6, -0.02], ["Al", 2.74, 2.59, 0.04], ["Al", -0.01, 2.61, -2.74], ["Al", 0.04, 2.6, 2.76], ["Al", -2.68, -0.09, 2.73], ["Al", 2.72, -0.1, -2.7], ["Al", -2.75, -0.14, -2.78], ["Al", -2.69, -2.85, -0.01], ["Al", -0.01, -2.86, -2.73], ["Al", 2.79, -0.15, 2.8], ["Al", 2.73, -2.86, 0.04], ["Al", 0.06, -2.87, 2.76]], "-1, not settled": [["P", 1.45, 1.14, 1.45], ["P", -1.44, 1.16, -1.44], ["P", -1.31, -1.49, 1.34], ["P", 1.34, -1.49, -1.32], ["Al", -2.73, 2.54, -0.03], ["Al", -0.03, 2.54, -2.74], ["Al", 2.74, 2.53, 0.04], ["Al", 0.05, 2.53, 2.75], ["Al", -2.71, -0.17, 2.73], ["Al", 2.73, -0.17, -2.71], ["Al", -2.76, -0.17, -2.77], ["Al", 2.78, -0.18, 2.78], ["Al", -2.71, -2.87, 0.02], ["Al", 0.02, -2.87, -2.71], ["Al", 2.73, -2.87, 0.0], ["Al", 0.0, -2.87, 2.73]], "-2": [["P", -1.38, 1.3, -1.39], ["P", 1.38, 1.3, 1.4], ["P", 1.31, -1.46, -1.31], ["P", -1.3, -1.46, 1.32], ["Al", -2.7, 2.65, -0.05], ["Al", 2.71, 2.65, 0.06], ["Al", 2.68, -0.11, -2.68], ["Al", -0.05, 2.65, -2.71], ["Al", 0.05, 2.65, 2.72], ["Al", -2.68, -0.11, 2.69], ["Al", -2.71, -0.04, -2.72], ["Al", 2.72, -0.04, 2.73], ["Al", -2.7, -2.8, 0.02], ["Al", 2.7, -2.8, -0.02], ["Al", 0.02, -2.81, -2.71], ["Al", -0.02, -2.81, 2.71]]}}}, "notes": {"on all the methods": ["Charges from +3 to −3 were calculated, in a supercell of 54 atoms whose images lie 11.6 Å apart. There, at one mean-value k-point, away from Γ, VASP relaxed 49 defect structures with PBEsol, and then, with r²SCAN, the best at each charge that the defect held. A relaxation stops, often at its first step in the second functional, once it is predicted to gain under 4 meV more in the first or 8 meV in the second (16 after its first step), and that gain is counted. One that runs out of steps may have up to 50 meV left. The size correction (after Kumagai and Oba) uses a static permittivity of 9.5. Of the structures in PBEsol, 24 began from random distortions, at charges of +3, +2, +1, 0, −1 and −2. Where PBEsol left other forms near the best there, the lowest few were relaxed in r²SCAN too. That stage found no clearly lower state that is counted.", "Only the nearest neighbours are listed, so longer bonds may be left out.", "Every value leaves out spin–orbit coupling, which in r²SCAN narrows the host's gap by 0.02 eV (1%). It is strong in the 5d shell of Pt, so any level or spin that involves that shell is less sure.", "The host was relaxed with its symmetry kept. On a coarser k-mesh that both codes took, VASP's gap with the supercell's PAW files differs from our DFT code's in HSE06 by +0.004 eV (+0.2%), and in DD-RSH-CAM by +0.014 eV (+0.6%).", "DD-RSH-CAM's share of exact exchange comes from the electronic permittivity in r²SCAN, and wasn't made self-consistent. Fitted to the screening in the random-phase approximation on r²SCAN's bands, its inverse range is 1.23 Å⁻¹.", "The search can still miss a lower structure. In 91 settled defects of a random sample, twelve further random starting structures at each charge that they held lowered the least energy at some Fermi level by over 0.1 eV in 11, in r²SCAN's first supercell. The median of those falls was 0.4 eV (17% of the gap), and the largest 1.9 eV. Counting unstable charges too, 27 of 424 states fell by over 0.1 eV. This record's values include no such further random structures.", "To scale any error here, 0.1 eV is 4.4% of this crystal's gap in HSE06. The tests and other runs of ours that the methods' notes cite mostly used earlier builds of the programs."], "on r²SCAN": ["Aligned by the mean electrostatic potential, HSE06's valence-band top lies 0.30 eV below r²SCAN's, and its conduction-band bottom 0.05 eV above r²SCAN's, whose gap is 1.93 eV with the supercell's settings. Unless it is said below, a deep level stays put while those edges move, so its depth changes by that edge's shift.", "With r²SCAN, VASP also relaxed the states that are stable or nearly so in a larger supercell, of 128 atoms whose images lie 15.5 Å apart, and corrected them likewise. That changed their energies by +0.07 eV at +2, +0.20 eV at +1, +0.17 eV at 0, +0.10 eV at −1 and +0.05 eV at −2. The results include those changes, while the structures and the relaxation that follows a capture are the first cell's. Any other charge takes the change of the nearest one that was repeated. Counting from the valence-band top, the first cell alone gave (+2/+1) at 0.07 eV; (+1/0) at 0.89 eV; (0/−1) at 1.39 eV; (−1/−2) at 2.26 eV. A still larger cell might move (+2/+1) and the formation energy by up to as much again, either way.", "At a charge of +1, it has 4 P at 2.32 to 2.36 Å, where Al had 4 P at 2.37 Å. At a charge of 0, with one unpaired electron and 54% of the atoms' spin on one Pt, it has 4 P at 2.35 Å, where Al had 4 P at 2.37 Å. At a charge of +2, with one unpaired electron and 47% of the atoms' spin on one Pt, it has 4 P at 2.34 Å, where Al had 4 P at 2.37 Å. At a charge of −1, with two unpaired electrons and 55% of the atoms' spin on one Pt, it has 4 P at 2.34 to 2.40 Å, where Al had 4 P at 2.37 Å. At a charge of −2, with one unpaired electron and 56% of the atoms' spin on one Pt, it has 4 P at 2.36 Å, where Al had 4 P at 2.37 Å.", "At a charge of −1 the defect can capture a hole from the valence-band top, which frees 1.31 eV. The atoms then move, by 1.2 amu^½ Å in mass-weighted distance, and give 0.16 eV to phonons, so the emission peaks at 1.15 eV. Of that relaxation, 0.05 eV is the correction for the cell's size, mostly for the ions' polarisation beyond it. The motion and its forces are only those within the cell. By the forces that set off that motion, the phonons' mean energy is 44 meV, and so the Huang–Rhys factor is 3.7. That makes the band 0.20 eV wide at half its height in the cold, and 0.24 eV at 300 K. The two states' parabolas cross 2.0 eV up, which is the classical barrier to capture without light. Any error in HSE06's gap passes into these energies. Stiff modes rule the phonons' mean energy, so the Huang–Rhys factor is a lower bound. This isn't the light of a transition within Pt's own d or f shells, which wasn't calculated. In our tests of an earlier version of this method in GaN, emission peaks were 0.15 to 0.9 eV too low, or 4 to 26% of its gap.", "Where Pt has a partly filled d or f shell, its levels are less sure, since r²SCAN misplaces such a shell. The spin isn't settled, since in the first supercell, with two unpaired electrons the charge of +1 lies only about 0.14 eV higher than with none; and with three unpaired electrons the charge of 0 lies only about 0.09 eV higher than with one; and with no unpaired electrons the charge of −1 lies only about 0.13 eV higher than with two. That near the valence-band top, and at so high a charge, (+2/+1) may not lie in the gap at all, given the error of the correction for the cell's size. That near the conduction-band bottom, and at so high a charge, (−1/−2) may not lie in the gap at all, given the error of the correction for the cell's size.", "At a charge of +3, where it isn't stable, the last carriers may be the band's own, which only so small a cell holds near the defect. The size correction reaches 1.6 eV in the first supercell, so the energy at a charge of +3 and −3 is less sure. The level (+2/+1) lies inside r²SCAN's own valence band, and would leave the gap if it moved with that edge to HSE06's.", "The chemical potentials rest on energies at 0 K in r²SCAN, by our DFT code, of the elements, the host and any competing phases, each relaxed within its symmetry and searched for lower magnetic states in small cells. Those phases were picked from lists of known and predicted crystals by earlier calculations and learned potentials' estimates, so one may have been missed. Unmeasured cells that seem to be only the host with a little of the guest weren't counted."], "on HSE06": ["Our DFT code then relaxed the perfect cell and ten of the defect's structures in HSE06, on the same lattice. The perfect cell's atoms hardly moved. The valence-band top is the perfect cell's highest level, moved by HSE06's step from its k-point to the true top, and the gap of 2.3 eV is HSE06's by our DFT code.", "At each structure's end our DFT code searched for a lower electronic state, with the net spin free. The atoms were held in that search, so it can miss a state that is lower only once they have moved. For the states that count it found none more than 0.03 eV lower.", "With r²SCAN, VASP also relaxed the states that are stable or nearly so in a larger supercell, of 128 atoms whose images lie 15.5 Å apart, and corrected them likewise. That changed their energies by +0.07 eV at +2, +0.20 eV at +1, +0.17 eV at 0, +0.10 eV at −1 and +0.05 eV at −2. HSE06 wasn't run in that cell, and its energies at those charges are given the same changes. A still larger cell might move a level by up to as much again, either way. Any other charge takes the change of the nearest one that was repeated.", "As the Fermi level rises through the gap, the defect's charge goes from +1 to 0, then −1, then −2. (+1/0) lies 0.75 eV above the valence-band top and 1.53 eV below the conduction-band bottom. (0/−1) lies 1.20 eV above the valence-band top and 1.08 eV below the conduction-band bottom. (−1/−2) lies 2.13 eV above the valence-band top and 0.16 eV below the conduction-band bottom.", "Counting from the valence-band top, the study from r²SCAN's energies, in the same gap, has (+2/+1) at 0.20 eV; (+1/0) at 0.87 eV; (0/−1) at 1.31 eV; (−1/−2) at 2.21 eV.", "At a charge of +1, it has 4 P at 2.31 to 2.35 Å, where Al had 4 P at 2.37 Å. At a charge of 0, with one unpaired electron and 36% of the atoms' spin on one Pt, it has 4 P at 2.34 Å, where Al had 4 P at 2.37 Å. At a charge of −1, with two unpaired electrons and 37% of the atoms' spin on one Pt, it has 4 P at 2.33 to 2.38 Å, where Al had 4 P at 2.37 Å. At a charge of −2, with one unpaired electron and 40% of the atoms' spin on one Pt, it has 4 P at 2.35 Å, where Al had 4 P at 2.37 Å.", "The defect's own relaxation in HSE06 gained 0.01 eV at +3, 0.00 eV at +2, 0.01 eV at +1, 0.01 eV at 0, 0.00 eV at −1, 0.00 eV at −2 and 0.00 eV at −3.", "At a charge of −1 the defect can capture a hole from the valence-band top, which frees 1.20 eV. The atoms then move, by 1.3 amu^½ Å in mass-weighted distance, and give 0.20 eV to phonons, so the emission peaks at 1.00 eV. Of that relaxation, 0.05 eV is the correction for the cell's size, mostly for the ions' polarisation beyond it. The motion and its forces are only those within the cell. By the forces that set off that motion, the phonons' mean energy is 44 meV, and so the Huang–Rhys factor is 4.6. That makes the band 0.22 eV wide at half its height in the cold, and 0.27 eV at 300 K. The two states' parabolas cross 1.2 eV up, which is the classical barrier to capture without light. Any error in HSE06's gap passes into these energies. Stiff modes rule the phonons' mean energy, so the Huang–Rhys factor is a lower bound. This isn't the light of a transition within Pt's own d or f shells, which wasn't calculated. This hybrid's light, as it's calculated here, wasn't checked against measurement.", "Where Pt has a partly filled d or f shell, its levels are less sure, since its starting structures and spins come from semilocal functionals, and a hybrid too can misplace such a shell. That near the conduction-band bottom, and at so high a charge, (−1/−2) may not lie in the gap at all, given the error of the correction for the cell's size."], "on DD-RSH-CAM": ["Our DFT code then relaxed the perfect cell and ten of the defect's structures in DD-RSH-CAM, on the same lattice. The perfect cell's atoms hardly moved. The valence-band top is the perfect cell's highest level, moved by DD-RSH-CAM's step from its k-point to the true top, and the gap of 2.5 eV is DD-RSH-CAM's by our DFT code. DD-RSH-CAM's share of exact exchange falls from 100% at short range to 14% at long range, which is the inverse of the crystal's electronic permittivity, and is half way between at 0.4 Å.", "At each structure's end our DFT code searched for a lower electronic state, with the net spin free. The atoms were held in that search, so it can miss a state that is lower only once they have moved. For the states that count it found none more than 0.03 eV lower.", "With r²SCAN, VASP also relaxed the states that are stable or nearly so in a larger supercell, of 128 atoms whose images lie 15.5 Å apart, and corrected them likewise. That changed their energies by +0.07 eV at +2, +0.20 eV at +1, +0.17 eV at 0, +0.10 eV at −1 and +0.05 eV at −2. DD-RSH-CAM wasn't run in that cell, and its energies at those charges are given the same changes. A still larger cell might move a level by up to as much again, either way. Any other charge takes the change of the nearest one that was repeated.", "As the Fermi level rises through the gap, the defect's charge goes from +2 to +1, then 0, then −1, then −2. (+2/+1) lies 0.10 eV above the valence-band top and 2.39 eV below the conduction-band bottom. (+1/0) lies 0.86 eV above the valence-band top and 1.62 eV below the conduction-band bottom. (0/−1) lies 1.29 eV above the valence-band top and 1.20 eV below the conduction-band bottom. (−1/−2) lies 2.26 eV above the valence-band top and 0.23 eV below the conduction-band bottom.", "Counting from the valence-band top, the study from r²SCAN's energies, in HSE06's gap of 2.3 eV, has (+2/+1) at 0.20 eV; (+1/0) at 0.87 eV; (0/−1) at 1.31 eV; (−1/−2) at 2.21 eV. That puts (+2/+1) 2.08 eV, (+1/0) 1.42 eV, (0/−1) 0.97 eV and (−1/−2) 0.07 eV below HSE06's conduction-band bottom.", "At a charge of +1, it has 4 P at 2.31 to 2.34 Å, where Al had 4 P at 2.37 Å. At a charge of +2, with one unpaired electron and 62% of the atoms' spin on one Pt and two P, it has 4 P at 2.33 Å, where Al had 4 P at 2.37 Å. At a charge of 0, with one unpaired electron and 37% of the atoms' spin on one Pt, it has 4 P at 2.33 to 2.36 Å, where Al had 4 P at 2.37 Å. At a charge of −1, with two unpaired electrons and 39% of the atoms' spin on one Pt, it has 4 P at 2.34 to 2.38 Å, where Al had 4 P at 2.37 Å. At a charge of −2, with one unpaired electron and 43% of the atoms' spin on one Pt, it has 4 P at 2.35 Å, where Al had 4 P at 2.37 Å.", "The defect's own relaxation in DD-RSH-CAM gained 0.01 eV at +3, 0.01 eV at +2, 0.01 eV at +1, 0.01 eV at 0, 0.01 eV at −1, 0.01 eV at −2 and 0.01 eV at −3.", "At a charge of −1 the defect can capture a hole from the valence-band top, which frees 1.29 eV. The atoms then move, by 1.4 amu^½ Å in mass-weighted distance, and give 0.21 eV to phonons, so the emission peaks at 1.08 eV. Of that relaxation, 0.05 eV is the correction for the cell's size, mostly for the ions' polarisation beyond it. The motion and its forces are only those within the cell. By the forces that set off that motion, the phonons' mean energy is 45 meV, and so the Huang–Rhys factor is 4.7. That makes the band 0.23 eV wide at half its height in the cold, and 0.28 eV at 300 K. The two states' parabolas cross 1.4 eV up, which is the classical barrier to capture without light. Any error in DD-RSH-CAM's gap passes into these energies. Stiff modes rule the phonons' mean energy, so the Huang–Rhys factor is a lower bound. This isn't the light of a transition within Pt's own d or f shells, which wasn't calculated. This hybrid's light, as it's calculated here, wasn't checked against measurement.", "Where Pt has a partly filled d or f shell, its levels are less sure, since its starting structures and spins come from semilocal functionals, and a hybrid too can misplace such a shell. That near the valence-band top, and at so high a charge, (+2/+1) may not lie in the gap at all, given the error of the correction for the cell's size. That near the conduction-band bottom, and at so high a charge, (−1/−2) may not lie in the gap at all, given the error of the correction for the cell's size."]}, "run_times": ["HSE06 single point, with a search for lower states, in our DFT code, 2 runs (54 atoms): 373 to 688 s each on 8 vCPUs (Intel Xeon).", "HSE06 relaxation, with a search for lower states, in our DFT code, 11 runs (54 atoms): 53 to 658 s each on 8 vCPUs (AMD EPYC, Intel Xeon).", "HSE06 band edges of the host in our DFT code (2 atoms): 23 s on 16 vCPUs (Intel Xeon).", "DD-RSH-CAM single point, with a search for lower states, in our DFT code, 2 runs (54 atoms): 457 to 590 s each on 8 vCPUs (Intel Xeon).", "DD-RSH-CAM relaxation, with a search for lower states, in our DFT code, 11 runs (54 atoms): 149 to 616 s each on 8 vCPUs (AMD EPYC, Intel Xeon).", "DD-RSH-CAM band edges of the host in our DFT code (2 atoms): 28 s on 16 vCPUs (Intel Xeon).", "HSE06 single point of a reference in our DFT code, 2 runs (1 atoms): 9 s each on 8 vCPUs (AMD EPYC).", "r²SCAN single point, with a search for lower states, in our DFT code, 6 runs (54 atoms): 48 to 221 s each on 8 vCPUs (AMD EPYC, Intel Xeon).", "r²SCAN single point of a reference in our DFT code, 2 runs (1 atoms): 3 s each on 8 vCPUs (AMD EPYC).", "G₀W₀ of the host in our DFT code (2 atoms): 11 s on 16 vCPUs (AMD EPYC).", "G₀W₀ of a doped supercell in our DFT code (54 atoms): 49 s on 16 vCPUs (Intel Xeon)."]}